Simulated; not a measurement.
{"formula": "CaAl2Si2", "space_group": "P-3m1", "property": "Raman spectrum", "method": {"name": "harmonic modes at Γ, from force constants by perturbation theory in r²SCAN", "program": "The DFT code, with our own scripts for the modes and their symmetries", "known_error": "In our tests on 8 metals, half of 23 measured Raman lines were met within 2.1%, but three were 13 to 15% off."}, "notes": ["Only a few kinds of bond are examined in naming a mode's motion, so it may also stretch others.", "The lines' areas aren't calculated.", "The k-points can move a metal's low modes far: in our tests a denser mesh raised one by half in one metal, and made a large imaginary one real in another."], "caution": "Some of these results are doubtful; see the notes after them.", "values": {"lines_allowed_by_symmetry": 4, "strongest_line_cm-1": null, "strongest_line_percent_of_area": null, "strongest_line_efficiency_1e-9_per_cm_per_sr": null, "total_efficiency_1e-9_per_cm_per_sr": null, "lines": [{"frequency_cm-1": 128, "symmetry": "Eg", "kinetic_energy_and_motion": "Si 53%, Al 47%"}, {"frequency_cm-1": 244, "symmetry": "A1g", "kinetic_energy_and_motion": "Al 88%"}, {"frequency_cm-1": 317, "symmetry": "A1g", "kinetic_energy_and_motion": "Si 88%; stretches Al–Si"}, {"frequency_cm-1": 384, "symmetry": "Eg", "kinetic_energy_and_motion": "Al 53%, Si 47%; stretches Al–Si"}], "optical_modes_by_where_symmetry_allows_them": {"Raman": "2A1g + 2Eg", "infrared": "2A2u + 2Eu"}}, "structure": {"cell": {"a": 4.139, "c": 7.103}, "sites": [["Ca", "1a", 0, 0, 0], ["Al", "2d", "1/3", "2/3", 0.3713], ["Si", "2d", "1/3", "2/3", 0.7346]], "relaxed_in": "r²SCAN", "starting_structure": "a measured one from the Crystallography Open Database"}, "ground_state": {"method": "r²SCAN", "program": "dft", "energy_above_hull_meV_per_atom": 0, "magnetic_order": "none"}, "notes_on_the_results": {"notes": ["In r²SCAN the crystal has no gap, so any laser would be in resonance.", "A separate calculation of its harmonic spectrum, by frozen waves, found no imaginary mode at its own wavevectors."]}, "run_times": {"this_property": ["r²SCAN DFPT Γ-point phonons with their ground state (5 atoms, 1,029 k-points): 57 s on 16 vCPUs (Intel Xeon)."]}}